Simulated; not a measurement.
{"formula": "Cs4GeSiS6", "space_group": "Cm", "property": "electric field gradients and quadrupole couplings", "method": {"name": "r²SCAN+rVV10", "program": "dft", "known_error": "In our tests on 74 crystals, 83 quadrupole couplings of various elements lay typically 10% from the measured ones, and within 25% four times in five, though small ones can be far off."}, "notes": ["The gradients are for atoms at rest. Vzz is the tensor's principal value of largest size. A coupling is the size of eQVzz/h, for the isotope's tabulated quadrupole moment Q (Stone, IAEA, INDC(NDS)-0833, 2021). A site's number counts its element's sites in the structure's order.", "The remaining notes are on the crystal's structure and ground state.", "The gap in r²SCAN+rVV10 is typically 20 to 30% too narrow, by our tests."], "caution": "Some of these results are doubtful; see the notes after them.", "values": {"sites": {"Cs1": {"Vzz_1e21_V_per_m2": 8.14, "asymmetry": 0.17, "isotope": "133Cs", "quadrupole_coupling_size_MHz": 0.675, "highest_NQR_line_MHz": 0.144}, "Cs2": {"Vzz_1e21_V_per_m2": 9.16, "asymmetry": 0.24, "isotope": "133Cs", "quadrupole_coupling_size_MHz": 0.76, "highest_NQR_line_MHz": 0.162}, "Cs3": {"Vzz_1e21_V_per_m2": 5.25, "asymmetry": 0.14, "isotope": "133Cs", "quadrupole_coupling_size_MHz": 0.435, "highest_NQR_line_MHz": 0.093}, "Cs4": {"Vzz_1e21_V_per_m2": 4.43, "asymmetry": 0.07, "isotope": "133Cs", "quadrupole_coupling_size_MHz": 0.368, "highest_NQR_line_MHz": 0.079}, "Ge": {"Vzz_1e21_V_per_m2": -9.38, "asymmetry": 0.78, "isotope": "73Ge", "quadrupole_coupling_size_MHz": 44.4, "highest_NQR_line_MHz": 7.03}, "Si": {"Vzz_1e21_V_per_m2": -3.62, "asymmetry": 0.85}, "S1": {"Vzz_1e21_V_per_m2": 11.3, "asymmetry": 0.23, "Vzz_axis": "towards a neighbouring Si", "isotope": "33S", "quadrupole_coupling_size_MHz": 19.0, "highest_NQR_line_MHz": 9.59}, "S2": {"Vzz_1e21_V_per_m2": 11.7, "asymmetry": 0.2, "Vzz_axis": "along c (towards a neighbouring Si)", "isotope": "33S", "quadrupole_coupling_size_MHz": 19.7, "highest_NQR_line_MHz": 9.92}, "S3": {"Vzz_1e21_V_per_m2": 17.1, "asymmetry": 0.14, "Vzz_axis": "along c (towards a neighbouring Ge)", "isotope": "33S", "quadrupole_coupling_size_MHz": 28.7, "highest_NQR_line_MHz": 14.4}, "S4": {"Vzz_1e21_V_per_m2": 16.5, "asymmetry": 0.17, "Vzz_axis": "towards a neighbouring Ge", "isotope": "33S", "quadrupole_coupling_size_MHz": 27.7, "highest_NQR_line_MHz": 13.9}, "S5": {"Vzz_1e21_V_per_m2": -13.0, "asymmetry": 0.64, "Vzz_axis": "at 90° to its shortest bond (to Si)", "isotope": "33S", "quadrupole_coupling_size_MHz": 21.8, "highest_NQR_line_MHz": 11.6}}}, "structure": {"cell": {"a": 13.625, "b": 7.14, "c": 9.872, "beta": 124.65}, "sites": [["Cs", "2a", 0, 0, 0], ["Cs", "2a", 0.1582, 0, 0.7144], ["Cs", "2a", 0.3754, 0, 0.5399], ["Cs", "2a", 0.7778, 0, 0.1707], ["Ge", "2a", 0.6909, 0, 0.536], ["Si", "2a", 0.4634, 0, 0.1798], ["S", "2a", 0.2945, 0, 0.1338], ["S", "2a", 0.4687, 0, 0.9739], ["S", "2a", 0.6854, 0, 0.7499], ["S", "2a", 0.8651, 0, 0.5794], ["S", "4b", 0.0721, 0.2699, 0.3511]], "relaxed_in": "r²SCAN+rVV10", "starting_structure": "a calculated one from the Open Quantum Materials Database"}, "ground_state": {"method": "r²SCAN+rVV10", "program": "dft", "energy_above_hull_meV_per_atom": 1, "magnetic_order": "none"}, "notes_on_the_results": {"notes": ["By Löwdin's projections, S3's p orbital along the axis of Vzz holds 1.26 electrons, and the two across it 1.70 each on average; S4's p orbital along the axis of Vzz holds 1.26 electrons, and the two across it 1.70 each on average; S5's p orbital along the axis of Vzz holds 1.78 electrons, and the two across it 1.41 each on average. These counts move charge from anions to cations, so they compare only between sites with like neighbours, and to about 0.03 electron. In our tests such counts followed large changes of a gradient, but not always those of about 10%.", "Where the asymmetry is near 1, Vzz's sign and axis say little.", "The remaining notes are on the crystal's structure and ground state.", "The crystal's relaxation began in space group P1 with 12 atoms in the primitive cell, and ended within 0.03 Å of the higher symmetry of space group Cm."]}, "run_times": {"this_property": ["r²SCAN+rVV10 single point with electric field gradients (12 atoms, 120 k-points): 12 s on 16 vCPUs (AMD EPYC).", "r²SCAN+rVV10 single point (12 atoms, 120 k-points): 33 s on 16 vCPUs (Intel Xeon).", "Together these used 12 vCPU-minutes."]}}